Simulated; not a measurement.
{"property": "segregation of a dopant, solute or vacancy to a planar fault", "host": "Re", "host_structure": "hcp", "fault": "I2 stacking fault on (0 0 0 1)", "guest": "Os on a site of Re", "series": ["Guests on sites of Re at the I2 stacking fault on (0 0 0 1) in hcp Re"], "definition": "A segregation energy is that of the cell with the guest at a site, less that with it at the reference, 12.3 Å from the fault's middle. A negative one means that the fault binds the guest.", "method": "r²SCAN, with plane waves and PAW, in a fixed periodic cell of 144 sites, in which the faults lie 27 Å apart and the guest 9.6 Å from its images. The learned potential PET-MAD, which knows no charge, relaxed 15 starts, with the guest or its neighbours pushed off each site. r²SCAN relaxed every atom, from each ideal site, keeping each start's symmetry. The plane waves faded out smoothly about a cutoff of 540 eV, with Gaussian smearing of 0.2 eV, and energies are taken to zero width. It was relaxed on 4×4×1 k-points, and its energy is on 7×7×2. The DFT code's search for lower electronic states ran on each final structure, on the coarser mesh, and included magnetic ones. PBEsol and RPBE repeated the main sites as single points on r²SCAN's structures, at 330 and 330 eV. The structures were scaled by 0.997 for PBEsol and 1.009 for RPBE, which brings the pure host to that functional's own volume. There is no spin–orbit coupling, and no vibration or temperature. Neighbours are listed out to 3.34 Å, or to 1.22 times the nearest one's distance if that is more.", "known_errors": "No segregation energy has been checked directly. The changes that they imply in an intrinsic fault's energy missed their check against four measured alloys of Cu and Ag, with 5 to 10% of solute: all fell, as measured, but the median error was 75% (8 mJ/m²), and the three of Cu fell too far. Wider or longer cells, or denser k-meshes, moved the energies of ten substitutional solutes in nonmagnetic elemental metals by 0.005 eV (5%) on average, and at most by 0.02. Larger cells weren't tried in compounds. A search with three times the starts and no symmetry changed one of 13 cases drawn at random, none of them an interstitial, by over 0.01 eV. That was Ni in TiN, by 0.06, which can leave its site in several directions. A metal's expansion is an estimate, corrected by the finer mesh's stress and a guessed stiffness, and can differ by 0.05 Å from its relaxed structure's.", "segregation_energy_on_the_site_nearest_the_fault's_middle_eV": {"r2SCAN": 0.194, "PBEsol": 0.179, "RPBE": 0.172}, "agreement": "The methods agree on the sign. They span 0.022, or 12% of their mean size.", "lowest_site_near_the_fault": {"height_ang": -5.58, "segregation_energy_eV": {"r2SCAN": -0.007, "PBEsol": -0.005, "RPBE": -0.006}}, "sites": [{"height_ang": -1.11, "segregation_energy_eV": {"r2SCAN": 0.194, "PBEsol": 0.179, "RPBE": 0.172}, "r2SCAN": {"without_the_guest": {"stacking": "cubic", "neighbours_ang": "3 Re at 2.731, 9 Re at 2.759", "bader_charge_e": -0.03}, "neighbours_ang": "3 Re at 2.725, 9 Re at 2.745", "move_off_the_site_ang": 0.01, "bader_charge_e": -0.51, "segregation_on_the_coarser_mesh_eV": 0.206}}, {"height_ang": -3.36, "segregation_energy_eV": {"r2SCAN": 0.07, "PBEsol": 0.063, "RPBE": 0.061}, "r2SCAN": {"without_the_guest": {"stacking": "hexagonal", "neighbours_ang": "3 Re at 2.728, 9 Re at 2.759", "bader_charge_e": 0.03}, "neighbours_ang": "3 Re at 2.706, 3 Re at 2.746, 6 Re at 2.755", "move_off_the_site_ang": 0.01, "bader_charge_e": -0.47, "segregation_on_the_coarser_mesh_eV": 0.081}}, {"height_ang": -5.58, "segregation_energy_eV": {"r2SCAN": -0.007, "PBEsol": -0.005, "RPBE": -0.006}, "r2SCAN": {"without_the_guest": {"stacking": "hexagonal", "neighbours_ang": "3 Re at 2.728, 3 Re at 2.749, 6 Re at 2.759", "bader_charge_e": 0.0}, "neighbours_ang": "3 Re at 2.714, 3 Re at 2.739, 6 Re at 2.752", "move_off_the_site_ang": 0.01, "bader_charge_e": -0.49, "segregation_on_the_coarser_mesh_eV": -0.001}}, {"height_ang": -10.04, "segregation_energy_eV": {"r2SCAN": -0.003}, "r2SCAN": {"without_the_guest": {"stacking": "hexagonal", "neighbours_ang": "3 Re at 2.735, 3 Re at 2.747, 6 Re at 2.759", "bader_charge_e": 0.0}, "neighbours_ang": "3 Re at 2.721, 1 Re at 2.730, 2 Re at 2.735, 6 Re at 2.752", "move_off_the_site_ang": 0.0, "bader_charge_e": -0.49, "segregation_on_the_coarser_mesh_eV": 0.0}}, {"height_ang": -12.28, "role": "the reference", "stands_at_eV": 0.0, "r2SCAN": {"without_the_guest": {"stacking": "hexagonal", "neighbours_ang": "3 Re at 2.735, 3 Re at 2.747, 6 Re at 2.759", "bader_charge_e": 0.0}, "neighbours_ang": "1 Re at 2.718, 3 Re at 2.725, 2 Re at 2.733, 6 Re at 2.752", "move_off_the_site_ang": 0.0, "bader_charge_e": -0.49}}], "change_in_the_fault's_energy_for_each_percent_of_those_sites_mJ_per_m2": {"about": "It's an estimate for dilute guests spread at random, with no segregation. One part sums the energies on the 6 atomic planes of Re nearest the fault, and is uncertain by about 0.7, from the reference alone. The other is from the clean fault's energies in the DFT code under biaxial strains of ±2%, as each per cent changes the lattice by −0.018%, taken as alike along all axes.", "r2SCAN": 12.6, "its_parts": {"from_the_sites": 12.5, "from_the_lattice": 0.1}}, "relaxation_volume_at_the_reference_from_the_cell's_pressure_r2SCAN_ang3": -0.8, "clean_fault_r2SCAN": {"energy_mJ_per_m2": 201, "expansion_along_the_normal_ang": 0.01, "volume_for_each_site_ang3": 14.71}, "perfect_crystal_r2SCAN": {"space_group": "P6_3/mmc (194)", "unstrained_cell_to_which_the_indices_refer": {"a_ang": 2.759, "b_ang": 2.759, "c_ang": 4.461, "alpha": 90.0, "beta": 90.0, "gamma": 120.0}, "bulk_modulus_at_fixed_shape_and_sites_GPa": 387}, "structures_r2SCAN": {"about": "The atoms are those nearest the guest, in Å from it, with z along the fault's normal.", "cell_ang": [[8.276, -4.778, 0.0], [0.0, 9.557, 0.0], [-1.379, -0.796, 26.776]], "at_a_height_of_-1.11_ang": ["Os 0.000 0.000 0.000", "Re 0.000 -1.583 2.217", "Re -1.371 0.791 2.217", "Re 1.372 0.792 2.218", "Re -1.375 -0.794 -2.236", "Re 0.003 1.592 -2.237", "Re 1.370 2.378 0.009", "Re 1.380 -0.794 -2.237", "Re 2.745 -0.003 0.009", "Re -1.375 -2.376 0.009", "Re 1.374 -2.376 0.009", "Re -2.745 -0.003 0.009", "Re -1.370 2.378 0.009", "Re -2.766 -1.597 2.231", "Re 2.767 -1.597 2.231", "Re 0.001 3.194 2.231", "Re 0.003 -3.192 -2.241", "Re -2.763 1.599 -2.241", "Re 2.769 1.599 -2.241", "Re -0.002 -0.001 -4.462", "Re -0.002 1.593 4.477", "Re 1.378 -0.798 4.477", "Re -1.383 -0.798 4.477", "Re -1.381 -3.977 2.226", "Re 1.381 -3.977 2.226", "Re -4.134 0.793 2.226", "Re -2.753 3.185 2.226", "Re -1.378 3.980 -2.239", "Re 2.758 -3.183 -2.239", "Re 4.138 -0.792 -2.239"], "at_the_reference": ["Os 0.000 0.000 0.000", "Re 1.371 0.791 -2.209", "Re -0.005 -1.593 -2.209", "Re -1.382 0.792 -2.209", "Re 1.371 0.792 2.221", "Re -0.005 -1.593 2.221", "Re -1.382 0.792 2.221", "Re -1.370 -2.387 0.001", "Re 1.371 -2.386 0.000", "Re -2.752 0.007 0.001", "Re -1.381 2.380 0.000", "Re 1.382 2.380 0.000", "Re 2.753 0.007 0.000", "Re 2.759 -1.599 -2.228", "Re -0.006 3.189 -2.228", "Re 2.759 -1.599 2.239", "Re -0.005 3.189 2.239", "Re -2.770 -1.599 -2.228", "Re -2.770 -1.599 2.239", "Re 0.000 0.000 4.464", "Re 0.000 0.000 -4.466", "Re 2.749 3.181 -2.223", "Re 4.130 0.790 -2.223", "Re 1.375 -3.981 -2.223", "Re -2.761 3.181 -2.223", "Re 1.375 -3.981 2.234", "Re -2.760 3.182 2.234", "Re -1.385 -3.981 2.234", "Re -4.140 0.791 2.234", "Re -4.134 -2.387 0.001"]}, "run_times": ["r²SCAN relaxation of the perfect crystal, in the DFT code (2 atoms): 23 s on 8 vCPUs (AMD EPYC).", "r²SCAN relaxation of a fault, with single points of it and of the perfect crystal, in the DFT code (12 atoms): 305 s on 16 vCPUs (AMD EPYC).", "a search of a guest's sites and forms on the learned potential PET-MAD (144 atoms): 137 s on 16 vCPUs (AMD EPYC).", "r²SCAN runs of the wide cell without a guest, in the DFT code, 2 runs (144 atoms): 260 to 672 s each on 16 vCPUs (AMD EPYC, AMD EPYC 9755).", "r²SCAN relaxation and single point of a guest at one site, in the DFT code, 5 runs (144 atoms): 4,487 to 9,034 s each on 16 vCPUs (Intel Xeon).", "PBEsol search for the perfect crystal's volume, in the DFT code (2 atoms): 11 s on 8 vCPUs (AMD EPYC).", "PBEsol single points on r²SCAN's structures, in the DFT code, 4 runs (144 atoms): 1,351 to 1,575 s each on 16 vCPUs (AMD EPYC 9755, Intel Xeon).", "RPBE search for the perfect crystal's volume, in the DFT code (2 atoms): 14 s on 8 vCPUs (AMD EPYC).", "RPBE single points on r²SCAN's structures, in the DFT code, 4 runs (144 atoms): 848 to 1,021 s each on 16 vCPUs (AMD EPYC 9755, Intel Xeon, Intel Xeon 6975P-C)."]}